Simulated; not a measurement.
{"material": "amorphous SiO₂/largely crystalline HfO₂ with an oxide layer of 50% Ca and 50% V", "family": "dipole layers between amorphous silica and largely crystalline hafnia", "design": {"dopant": "V", "codopant": "Ca", "share": 50}, "added_cations_1e14_per_cm2": {"Ca": 3.63, "V": 3.63}, "method": "Learned potentials made this structure. NEP89 quenched the two films, and PET-MAD relaxed them, and then, with every mass set to 25 u, melted the middle of the stack at 5000 K, held it at 3200 K for 4.5 ps, cooled it to 1400 K in 9 ps and then to 100 K, and relaxed it. r²SCAN at 500 eV (PAW, Γ point, dipole correction) then relaxed it for up to 12 steps, towards 0.12 eV/Å. Atoms tagged 0 stayed where the potentials put them, and those tagged 2 moved as one body. The undoped stacks' and crystalline oxides' values were calculated beforehand in the DFT code, with the same PAW files. A threshold shift is the vacuum step of a blank, which is the same stack with a layer of HfO₂, less this stack's.", "check_against_measurements": "This method missed its check: for six elements, differences between mean shifts were 0.32 V off, where 0.25 was allowed and predicting no change gives 0.44. That supports a large change's direction, and not its size. The other quantities are unchecked. No measured shift was compared for Ca. No measured shift was compared for V.", "limits": "There is no silicon channel, gate metal or fixed charge, and the layer was put at the interface by hand. The potentials have no explicit long-range electrostatics. PET-MAD's energies favour large dipoles more than r²SCAN's do, so it probably exaggerates differences between layers. The slab's free faces can set its gap. The melt's height is fixed by an assumed volume for each oxide, which the added thickness mostly repeats.", "note": "This is one small glass. Its step scatters from glass to glass by 0.6 to 1.2 V, depending on the layer, so only the mean of many is a prediction. A state's shares are as the DFT code divides it among the atoms, and another division would give other shares.", "zero_of_the_shifts": "The blank only adds HfO₂ to HfO₂, which should shift nothing, yet its vacuum step lies 0.26 ± 0.05 V from that of the stack with no layer, for an unknown cause. So the zero of these shifts is unsure by about that much, and those from the blank were mostly more negative than the measured ones.", "threshold_shift_of_all_cells_V": {"mean": -0.454, "standard_error": 0.074, "cells": 126, "mean_from_the_stack_with_no_layer": -0.197}, "r2SCAN": {"vacuum_step_hafnia_less_silica_eV": -2.262, "slab_gap_eV": 1.424, "highest_filled_state_shares": {"Si": 0.04, "O": 0.94, "Hf": 0.0, "V": 0.0, "Ca": 0.02}, "lowest_empty_state_shares": {"Si": 0.0, "O": 0.25, "Hf": 0.05, "V": 0.71, "Ca": 0.0}, "threshold_shift_V": -0.14, "largest_force_left_eV_per_angstrom": 0.111, "dopants": {"Ca": {"effective_coordination_number": 4.8, "oxygen_bond_angstrom": 2.339, "share_of_its_oxygens_on_Si": 0.53, "share_of_its_oxygens_on_Hf": 0.47}, "V": {"effective_coordination_number": 4.25, "oxygen_bond_angstrom": 1.739, "share_of_its_oxygens_on_Si": 0.22, "share_of_its_oxygens_on_Hf": 0.61}}, "Si_O_Si_bridges": 41, "oxygens_on_one_Si": 14, "O_O_bonds": 0}, "structure_from_the_learned_potentials": {"cell_angstrom": [10.5, 10.5, 29.0], "elements": "Si O O O O O Si Si Si O O Si O O O O Si O Si O O Si Si O O O Si O O Si O O Si Si O Si O Si O O Si Si Si O O O O O Si O O O O O O O O O Si O O O Si O Si O Si O O O Si O Hf Hf Hf O O O O O O O O O O O O Hf Hf Hf O O Hf Hf Hf O Hf Hf O Hf Hf O O O O O Hf O O O Hf Hf O Hf O O O Hf O Hf O O O O O O O O Hf O O O O O O Hf Hf Hf O Hf O O O O V V O O O O O Ca O O O O O O V V O O Ca Ca O Ca", "tags": "1110001011101001010110000001010001111000110010010101001010110110100101012222112221122111111211222121212111221111211122122111122222122121222111221111111111111111111111", "positions_angstrom": [[8.872, 6.811, 10.624], [9.011, 5.474, 9.706], [5.401, 0.934, 10.223], [1.648, 9.165, 5.447], [3.771, 7.743, 5.069], [7.476, 1.032, 5.71], [1.28, 2.321, 13.181], [8.667, 5.42, 8.123], [10.156, 8.331, 12.539], [2.081, 0.954, 12.837], [8.395, 4.507, 14.87], [5.131, 8.196, 5.856], [8.53, 10.426, 14.594], [7.151, 5.95, 8.004], [3.136, 3.356, 7.013], [7.776, 10.478, 9.789], [9.757, 3.975, 6.101], [7.547, 6.812, 11.503], [4.71, 3.02, 6.985], [3.455, 2.576, 10.58], [1.826, 4.185, 9.297], [0.182, 9.459, 6.063], [2.316, 7.725, 5.766], [6.136, 0.165, 7.732], [9.752, 8.157, 5.726], [8.655, 4.036, 7.29], [6.038, 0.501, 6.173], [3.402, 9.712, 11.361], [9.465, 2.635, 5.296], [2.427, 3.806, 10.797], [4.958, 1.707, 6.047], [1.26, 6.576, 5.346], [10.224, 6.617, 5.911], [4.378, 8.526, 10.802], [10.325, 1.798, 13.753], [5.03, 2.504, 10.127], [7.083, 2.16, 14.206], [5.891, 5.716, 7.015], [1.317, 1.88, 8.314], [0.708, 3.971, 6.818], [6.23, 10.404, 9.34], [6.885, 5.344, 14.997], [0.189, 0.71, 8.473], [9.818, 6.382, 7.482], [1.188, 8.872, 12.438], [0.458, 9.828, 7.639], [9.933, 0.17, 5.347], [5.995, 3.446, 10.911], [9.016, 1.282, 6.064], [1.249, 3.233, 11.841], [6.062, 6.858, 5.84], [10.335, 0.173, 9.954], [9.345, 1.273, 7.684], [4.539, 5.926, 7.906], [3.511, 7.634, 9.731], [2.402, 7.455, 7.376], [0.508, 10.154, 15.218], [9.585, 5.311, 5.173], [2.45, 9.925, 12.635], [3.146, 5.081, 11.424], [4.741, 8.423, 7.427], [4.707, 7.583, 12.052], [9.89, 0.788, 14.955], [5.104, 2.772, 8.529], [9.063, 9.688, 10.288], [5.697, 9.625, 5.35], [1.774, 3.389, 7.883], [10.194, 6.961, 11.636], [5.662, 4.224, 6.415], [1.978, 3.107, 14.438], [3.788, 7.325, 8.183], [5.666, 8.991, 9.941], [4.429, 4.578, 23.491], [7.929, 9.83, 23.509], [6.178, 1.913, 22.394], [7.929, 0.798, 22.117], [2.596, 7.418, 20.264], [6.371, 4.479, 16.298], [6.18, 8.536, 23.878], [4.43, 3.325, 21.906], [7.932, 8.58, 21.924], [2.232, 5.088, 16.765], [0.858, 10.317, 18.23], [6.176, 5.725, 23.924], [6.175, 0.479, 23.93], [6.004, 4.589, 19.529], [7.499, 6.802, 15.425], [0.91, 8.946, 19.846], [4.468, 8.63, 19.739], [2.394, 6.355, 18.422], [4.517, 10.071, 18.22], [4.429, 0.797, 22.109], [7.73, 3.593, 19.841], [1.11, 3.52, 19.778], [4.428, 9.832, 23.506], [0.928, 0.799, 22.11], [0.928, 4.579, 23.496], [6.103, 0.797, 18.516], [4.431, 8.577, 21.922], [9.526, 6.242, 15.066], [7.927, 4.577, 23.494], [8.3, 7.686, 18.241], [2.678, 0.482, 23.927], [5.903, 10.038, 13.878], [6.223, 2.109, 20.242], [2.698, 2.149, 20.271], [2.68, 7.168, 22.403], [9.675, 3.286, 23.869], [9.658, 2.456, 20.103], [7.996, 10.455, 18.333], [4.443, 3.404, 19.809], [9.767, 1.022, 18.511], [9.682, 8.538, 23.88], [7.948, 8.941, 19.843], [9.897, 6.081, 16.926], [7.786, 2.575, 18.113], [7.929, 6.053, 22.111], [9.678, 1.916, 22.398], [4.435, 2.14, 18.276], [9.68, 7.169, 22.404], [2.68, 5.726, 23.924], [2.716, 9.927, 19.941], [9.706, 10.116, 20.109], [8.516, 5.256, 19.073], [1.047, 2.289, 18.253], [2.68, 3.286, 23.862], [0.924, 3.326, 21.912], [9.68, 0.481, 23.931], [2.679, 1.915, 22.392], [7.928, 3.326, 21.909], [3.037, 9.311, 14.035], [9.678, 5.726, 23.924], [0.93, 6.05, 22.11], [2.835, 0.484, 16.392], [0.929, 8.576, 21.922], [7.648, 2.87, 16.113], [0.928, 9.833, 23.505], [6.179, 7.168, 22.402], [6.177, 3.284, 23.863], [2.737, 0.816, 18.448], [2.926, 4.637, 19.452], [9.626, 7.914, 13.991], [4.43, 6.051, 22.105], [2.679, 8.538, 23.876], [9.629, 6.547, 18.616], [6.887, 0.55, 14.696], [6.173, 9.951, 20.038], [9.672, 7.496, 20.301], [0.527, 5.312, 19.211], [6.503, 1.052, 16.367], [9.04, 8.175, 9.686], [2.551, 6.703, 12.693], [0.842, 5.665, 14.335], [4.25, 7.163, 18.302], [6.069, 5.564, 13.692], [9.446, 1.665, 16.282], [3.442, 5.503, 14.427], [6.249, 7.483, 20.21], [2.162, 4.776, 15.088], [2.19, 9.656, 15.594], [0.75, 7.606, 18.358], [9.144, 9.447, 11.915], [5.581, 5.408, 11.528], [6.378, 6.303, 18.149], [2.315, 8.29, 16.448], [6.663, 7.863, 13.29]]}, "structure_after_r2SCAN": {"cell_angstrom": [10.5, 10.5, 29.0], "elements": "Si O O O O O Si Si Si O O Si O O O O Si O Si O O Si Si O O O Si O O Si O O Si Si O Si O Si O O Si Si Si O O O O O Si O O O O O O O O O Si O O O Si O Si O Si O O O Si O Hf Hf Hf O O O O O O O O O O O O Hf Hf Hf O O Hf Hf Hf O Hf Hf O Hf Hf O O O O O Hf O O O Hf Hf O Hf O O O Hf O Hf O O O O O O O O Hf O O O O O O Hf Hf Hf O Hf O O O O V V O O O O O Ca O O O O O O V V O O Ca Ca O Ca", "tags": "1110001011101001010110000001010001111000110010010101001010110110100101012222112221122111111211222121212111221111211122122111122222122121222111221111111111111111111111", "positions_angstrom": [[8.967, 6.851, 10.647], [9.049, 5.519, 9.711], [5.451, 0.936, 10.229], [1.648, 9.165, 5.447], [3.771, 7.743, 5.069], [7.476, 1.032, 5.71], [1.531, 2.451, 13.198], [8.667, 5.42, 8.123], [10.279, 8.458, 12.535], [2.323, 1.092, 12.808], [8.707, 4.649, 14.906], [5.131, 8.196, 5.856], [8.906, 10.534, 14.736], [7.151, 5.95, 8.004], [3.136, 3.356, 7.013], [7.817, 10.514, 9.786], [9.757, 3.975, 6.101], [7.687, 6.83, 11.59], [4.71, 3.02, 6.985], [3.492, 2.56, 10.558], [1.839, 4.197, 9.286], [0.182, 9.459, 6.063], [2.316, 7.725, 5.766], [6.136, 0.165, 7.732], [9.752, 8.157, 5.726], [8.655, 4.036, 7.29], [6.038, 0.501, 6.173], [3.52, 9.738, 11.347], [9.465, 2.635, 5.296], [2.519, 3.828, 10.744], [4.958, 1.707, 6.047], [1.26, 6.576, 5.346], [10.224, 6.617, 5.911], [4.462, 8.533, 10.779], [10.616, 1.905, 13.822], [5.072, 2.503, 10.121], [7.483, 2.255, 14.213], [5.891, 5.716, 7.015], [1.317, 1.88, 8.314], [0.708, 3.971, 6.818], [6.273, 10.419, 9.328], [7.172, 5.436, 15.085], [0.189, 0.71, 8.473], [9.818, 6.382, 7.482], [1.306, 9.03, 12.478], [0.458, 9.828, 7.639], [9.933, 0.17, 5.347], [6.028, 3.449, 10.912], [9.016, 1.282, 6.064], [1.376, 3.359, 11.868], [6.062, 6.858, 5.84], [10.373, 0.192, 9.962], [9.345, 1.273, 7.684], [4.539, 5.926, 7.906], [3.533, 7.667, 9.737], [2.402, 7.455, 7.376], [0.911, 10.297, 15.325], [9.585, 5.311, 5.173], [2.615, 10.038, 12.636], [3.301, 5.1, 11.291], [4.741, 8.423, 7.427], [4.788, 7.584, 12.025], [10.27, 0.902, 15.05], [5.104, 2.772, 8.529], [9.096, 9.725, 10.295], [5.697, 9.625, 5.35], [1.774, 3.389, 7.883], [10.342, 7.081, 11.62], [5.662, 4.224, 6.415], [2.278, 3.277, 14.406], [3.788, 7.325, 8.183], [5.744, 8.985, 9.914], [4.937, 4.865, 23.49], [8.437, 10.117, 23.508], [6.687, 2.2, 22.393], [8.437, 1.085, 22.116], [3.096, 7.681, 20.236], [6.695, 4.518, 16.353], [6.689, 8.823, 23.878], [4.938, 3.612, 21.905], [8.441, 8.866, 21.923], [2.697, 5.391, 16.635], [1.363, 10.566, 18.242], [6.685, 6.012, 23.923], [6.684, 0.766, 23.929], [6.51, 4.853, 19.528], [7.75, 6.886, 15.578], [1.42, 9.2, 19.843], [4.961, 8.872, 19.733], [2.897, 6.62, 18.336], [5.016, 10.309, 18.226], [4.937, 1.084, 22.108], [8.229, 3.856, 19.834], [1.618, 3.784, 19.759], [4.937, 10.119, 23.505], [1.437, 1.086, 22.109], [1.437, 4.866, 23.496], [6.596, 1.037, 18.56], [4.939, 8.864, 21.922], [9.791, 6.406, 15.091], [8.436, 4.864, 23.494], [8.795, 7.942, 18.253], [3.187, 0.769, 23.926], [6.275, 10.122, 13.951], [6.715, 2.379, 20.258], [3.202, 2.431, 20.272], [3.189, 7.454, 22.402], [10.184, 3.573, 23.869], [10.166, 2.729, 20.103], [8.488, 10.7, 18.367], [4.947, 3.673, 19.796], [10.266, 1.266, 18.541], [10.19, 8.825, 23.879], [8.445, 9.192, 19.844], [10.347, 6.355, 16.905], [8.245, 2.804, 18.129], [8.438, 6.34, 22.11], [10.186, 2.203, 22.397], [4.937, 2.384, 18.287], [10.189, 7.456, 22.404], [3.189, 6.013, 23.923], [3.221, 10.201, 19.948], [10.214, 10.378, 20.125], [9.038, 5.498, 19.072], [1.549, 2.544, 18.251], [3.188, 3.573, 23.861], [1.432, 3.612, 21.912], [10.188, 0.768, 23.93], [3.187, 2.202, 22.392], [8.437, 3.613, 21.908], [3.285, 9.485, 14.02], [10.187, 6.013, 23.924], [1.439, 6.337, 22.109], [3.31, 0.68, 16.378], [1.438, 8.863, 21.922], [8.042, 2.99, 16.124], [1.437, 10.12, 23.504], [6.688, 7.455, 22.402], [6.686, 3.571, 23.862], [3.245, 1.067, 18.441], [3.435, 4.884, 19.344], [9.814, 8.048, 14.004], [4.938, 6.338, 22.105], [3.187, 8.825, 23.876], [10.146, 6.806, 18.612], [7.267, 0.661, 14.734], [6.662, 10.206, 20.069], [10.18, 7.754, 20.302], [1.049, 5.577, 19.166], [6.926, 1.206, 16.406], [9.07, 8.211, 9.706], [2.495, 6.731, 12.391], [1.067, 5.787, 14.302], [4.761, 7.406, 18.296], [6.319, 5.649, 13.803], [9.881, 1.832, 16.35], [3.642, 5.7, 14.132], [6.756, 7.744, 20.21], [2.476, 4.978, 14.984], [2.619, 9.835, 15.647], [1.235, 7.867, 18.346], [9.21, 9.516, 11.924], [5.688, 5.375, 11.661], [6.893, 6.558, 18.123], [2.845, 8.478, 16.505], [6.704, 7.906, 13.307]]}, "run_times": ["melt and quench of 2 cells with the learned potential PET-MAD, 64 runs (166 atoms): 2,355 to 5,177 s each on 4 vCPUs (AMD EPYC, Intel Xeon).", "r²SCAN relaxation, 128 runs (166 atoms): 123 to 894 s each on 16 vCPUs (AMD EPYC, Intel Xeon).", "HSE06 single point, 4 runs (166 atoms): 862 to 1,132 s each on 16 vCPUs (Intel Xeon)."]}